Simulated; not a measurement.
{"material": "amorphous SiO₂/largely crystalline HfO₂ with an oxide layer of Ho, at 3.6×10¹⁴ cations/cm²", "family": "thinner and thicker dipole layers between amorphous silica and largely crystalline hafnia", "design": {"dopant": "Ho", "codopant": null, "share": 50, "cations": 4}, "added_cations_1e14_per_cm2": {"Ho": 3.63}, "method": "Learned potentials made this structure. NEP89 quenched the two films, and PET-MAD relaxed them, and then, with every mass set to 25 u, melted the middle of the stack at 5000 K, held it at 3200 K for 4.5 ps, cooled it to 1400 K in 9 ps and then to 100 K, and relaxed it. r²SCAN in our DFT code at 500 eV (PAW, Γ point, dipole correction) then relaxed it for up to 12 steps, towards 0.12 eV/Å. Atoms tagged 0 stayed where the potentials put them, and those tagged 2 moved as one body. The undoped stacks' and crystalline oxides' values were calculated beforehand in our DFT code, with the same PAW files. A threshold shift is the vacuum step of a blank, which is the same stack with a layer of HfO₂, less this stack's. The learned potential is poor for open 4f shells, so it melted Y in place of Ho, and only the DFT relaxation tells the two apart. There Ho is trivalent, with its 4f electrons held in the core, so their levels are left out of the gap. The blank's layer has as many cations as this one. What HSE06 adds to the blank is taken from a blank with eight. No cell was tested for whether bonds still join the silica to the hafnia.", "check_against_measurements": "At this dose the method failed its check. With La, Al and Y, mean shifts from the blank were 0.165 V off, where predicting no shift gives 0.166, though the three came out in the measured order. From the stack with no layer, which wasn't the check's zero, they were 0.05 V off. The measured values were interpolated or scaled from other doses, and the other elements and quantities are unchecked at this one. No measured shift was compared for Ho.", "limits": "There is no silicon channel, gate metal or fixed charge, and the layer was put at the interface by hand. The potentials have no explicit long-range electrostatics. PET-MAD's energies favour large dipoles more than r²SCAN's do, so it probably exaggerates differences between layers. The slab's free faces can set its gap. The melt's height is fixed by an assumed volume for each oxide, which the added thickness mostly repeats.", "note": "This is one small glass. Its step scatters from glass to glass by 0.6 to 1.2 V, depending on the layer, so only the mean of many is a prediction. A state's shares are as our DFT code divides it among the atoms, and another division would give other shares.", "caution": "Some of these results are doubtful; see the notes after them.", "zero_of_the_shifts": "The blank only adds HfO₂ to HfO₂, which should shift nothing, yet its vacuum step lies 0.21 ± 0.05 V from that of the stack with no layer, for an unknown cause. So the zero of these shifts is unsure by about that much, and those from the blank were mostly more negative than the measured ones. This layer's mean shift is negative from the blank and positive from the stack with no layer, so the calculation doesn't show which way it moves a threshold.", "threshold_shift_of_all_cells_V": {"mean": -0.063, "standard_error": 0.062, "cells": 128, "mean_from_the_stack_with_no_layer": 0.15}, "r2SCAN": {"vacuum_step_hafnia_less_silica_eV": -2.07, "slab_gap_eV": 3.856, "highest_filled_state_shares": {"O": 0.94, "Si": 0.03, "Hf": 0.03, "Ho": 0.01}, "lowest_empty_state_shares": {"O": 0.4, "Si": 0.0, "Hf": 0.6, "Ho": 0.0}, "threshold_shift_V": 1.083, "largest_force_left_eV_per_angstrom": 0.118, "dopants": {"Ho": {"effective_coordination_number": 5.22, "oxygen_bond_angstrom": 2.256, "share_of_its_oxygens_on_Si": 0.45, "share_of_its_oxygens_on_Hf": 0.65}}, "Si_O_Si_bridges": 42, "oxygens_on_one_Si": 12, "O_O_bonds": 0}, "structure_from_the_learned_potentials": {"cell_angstrom": [10.5, 10.5, 28.0], "elements": "O O Si O O O O O O Si Si O Si Si Si O O O Si O O O Si O O O Si Si O O Si O O O Si O Si O O Si O O O O O Si O Si O Si Si O O Si Si Si O O O O O Si O O O O Si Si O O O O Hf Hf O Hf O O Hf O Hf O O Hf Hf O Hf O Hf O O O O O O Hf O O O O O Hf O Hf O O Hf Hf O O Hf O O O O O O O O O Hf O O O O Hf O O Hf Hf Hf O O Hf O Hf Hf O O O O O Hf O O O Ho O Ho Ho O O Ho O", "tags": "1000010001111101010001000001111010010001110111011001110010010001001010101112121211112221212222111111221111212121222121221211221211112222222211221111111111", "positions_angstrom": [[5.292, 4.494, 10.321], [2.27, 1.735, 8.536], [4.449, 5.534, 6.339], [8.019, 7.15, 5.346], [8.524, 3.012, 6.57], [1.062, 4.306, 10.368], [5.318, 6.712, 5.598], [0.569, 9.319, 8.786], [6.514, 10.289, 7.836], [2.61, 0.692, 9.764], [0.614, 7.064, 12.662], [5.93, 8.596, 9.972], [0.439, 1.053, 11.847], [4.197, 1.756, 16.51], [6.81, 8.898, 8.654], [9.895, 0.171, 12.662], [5.598, 1.404, 5.973], [8.336, 9.055, 9.277], [6.651, 0.181, 6.238], [6.735, 7.722, 7.544], [9.37, 0.597, 7.99], [4.003, 10.387, 13.304], [8.494, 4.187, 7.683], [1.124, 5.967, 8.462], [9.398, 8.479, 7.037], [2.342, 7.92, 7.315], [1.857, 1.486, 6.948], [10.065, 3.709, 10.31], [1.238, 0.411, 10.589], [4.837, 6.876, 11.639], [4.07, 4.113, 13.646], [7.057, 4.287, 8.384], [7.335, 6.632, 11.084], [2.818, 5.676, 6.245], [5.484, 4.293, 8.728], [1.78, 1.28, 12.889], [4.62, 2.615, 6.471], [8.17, 0.663, 5.801], [8.886, 5.684, 7.267], [6.168, 7.722, 11.324], [0.724, 5.726, 13.523], [0.971, 8.441, 13.42], [1.88, 10.378, 6.716], [6.968, 10.444, 14.63], [10.161, 2.36, 11.214], [1.585, 5.789, 10.001], [4.791, 5.529, 7.934], [4.229, 5.484, 11.076], [6.508, 8.607, 12.656], [1.972, 9.331, 7.95], [1.638, 6.504, 6.995], [9.118, 4.789, 11.088], [3.451, 4.781, 12.284], [8.5, 5.974, 11.99], [9.27, 1.555, 6.666], [6.573, 7.714, 5.924], [1.146, 6.879, 11.113], [0.367, 1.914, 6.389], [4.869, 4.063, 5.739], [3.642, 1.193, 10.926], [4.868, 2.918, 8.073], [9.285, 6.987, 6.385], [3.149, 9.836, 8.942], [3.158, 4.59, 14.893], [9.59, 3.572, 8.711], [6.321, 9.27, 5.452], [3.436, 1.233, 12.56], [9.541, 9.507, 8.293], [9.462, 7.291, 12.315], [3.066, 2.214, 6.151], [3.174, 5.846, 9.932], [0.346, 6.641, 5.993], [5.009, 4.244, 18.435], [0.02, 1.81, 16.957], [10.285, 0.617, 19.008], [3.155, 0.744, 21.117], [8.516, 0.963, 17.013], [8.405, 9.836, 20.638], [5.051, 9.82, 18.495], [6.654, 7.431, 22.651], [7.003, 1.594, 15.817], [4.079, 2.535, 13.227], [3.113, 5.372, 18.691], [8.322, 4.562, 18.514], [10.155, 5.992, 21.128], [3.151, 4.617, 22.602], [8.408, 3.327, 22.224], [0.984, 5.645, 16.624], [4.906, 8.578, 22.222], [7.054, 8.827, 17.997], [1.406, 7.108, 20.836], [4.904, 1.862, 20.831], [4.905, 7.11, 20.833], [3.153, 9.868, 22.585], [4.622, 7.959, 17.802], [10.158, 7.226, 17.054], [9.522, 8.238, 15.547], [6.806, 3.362, 18.189], [9.85, 8.641, 18.451], [8.097, 5.532, 13.479], [10.153, 7.43, 22.651], [3.155, 5.991, 21.128], [6.637, 0.528, 19.103], [1.283, 9.653, 18.458], [8.22, 5.915, 16.878], [5.549, 4.698, 13.79], [6.654, 5.994, 21.125], [8.443, 10.16, 18.552], [10.159, 2.177, 22.645], [5.234, 0.419, 16.792], [8.405, 8.581, 22.223], [5.293, 2.607, 15.665], [8.41, 4.586, 20.645], [1.409, 1.861, 20.826], [1.4, 9.833, 20.638], [0.918, 0.008, 16.703], [6.657, 9.873, 22.594], [10.126, 5.866, 18.939], [4.91, 9.834, 20.639], [10.16, 4.62, 22.602], [5.435, 9.111, 14.328], [3.155, 2.174, 22.651], [6.612, 5.871, 19.031], [9.862, 3.346, 18.291], [4.9, 4.584, 20.645], [4.904, 3.327, 22.226], [7.785, 3.341, 15.353], [6.655, 4.62, 22.596], [6.421, 7.103, 17.319], [6.99, 5.072, 15.002], [1.203, 4.555, 18.407], [1.622, 7.985, 17.386], [8.404, 7.11, 20.834], [10.157, 0.742, 21.118], [6.655, 2.18, 22.647], [1.405, 8.577, 22.222], [6.655, 0.745, 21.119], [3.157, 7.428, 22.654], [10.154, 9.871, 22.593], [8.406, 1.861, 20.831], [5.27, 5.414, 16.759], [1.555, 3.138, 17.112], [1.408, 3.326, 22.224], [1.405, 4.582, 20.643], [3.668, 8.448, 15.131], [10.378, 2.331, 15.14], [8.898, 9.089, 13.671], [3.152, 10.467, 18.874], [1.041, 4.126, 14.926], [3.223, 6.67, 16.472], [2.981, 1.209, 15.676], [4.055, 2.601, 17.91], [2.064, 9.961, 14.735], [6.34, 7.491, 15.308]]}, "structure_after_r2SCAN": {"cell_angstrom": [10.5, 10.5, 28.0], "elements": "O O Si O O O O O O Si Si O Si Si Si O O O Si O O O Si O O O Si Si O O Si O O O Si O Si O O Si O O O O O Si O Si O Si Si O O Si Si Si O O O O O Si O O O O Si Si O O O O Hf Hf O Hf O O Hf O Hf O O Hf Hf O Hf O Hf O O O O O O Hf O O O O O Hf O Hf O O Hf Hf O O Hf O O O O O O O O O Hf O O O O Hf O O Hf Hf Hf O O Hf O Hf Hf O O O O O Hf O O O Ho O Ho Ho O O Ho O", "tags": "1000010001111101010001000001111010010001110111011001110010010001001010101112121211112221212222111111221111212121222121221211221211112222222211221111111111", "positions_angstrom": [[5.282, 4.504, 10.318], [2.27, 1.735, 8.536], [4.449, 5.534, 6.339], [8.019, 7.15, 5.346], [8.524, 3.012, 6.57], [1.112, 4.297, 10.354], [5.318, 6.712, 5.598], [0.569, 9.319, 8.786], [6.514, 10.289, 7.836], [2.607, 0.686, 9.737], [0.557, 7.067, 12.548], [5.868, 8.644, 9.933], [0.424, 1.065, 11.788], [4.09, 1.646, 16.227], [6.81, 8.898, 8.654], [9.883, 0.153, 12.562], [5.598, 1.404, 5.973], [8.332, 9.056, 9.279], [6.651, 0.181, 6.238], [6.735, 7.722, 7.544], [9.37, 0.597, 7.99], [4.01, 10.386, 13.2], [8.494, 4.187, 7.683], [1.124, 5.967, 8.462], [9.398, 8.479, 7.037], [2.342, 7.92, 7.315], [1.857, 1.486, 6.948], [10.101, 3.731, 10.273], [1.22, 0.425, 10.536], [4.839, 6.889, 11.629], [4.028, 4.127, 13.505], [7.057, 4.287, 8.384], [7.311, 6.687, 10.905], [2.818, 5.676, 6.245], [5.484, 4.293, 8.728], [1.772, 1.264, 12.81], [4.62, 2.615, 6.471], [8.17, 0.663, 5.801], [8.886, 5.684, 7.267], [6.144, 7.746, 11.252], [0.602, 5.703, 13.376], [0.986, 8.404, 13.308], [1.88, 10.378, 6.716], [6.984, 10.454, 14.47], [10.165, 2.401, 11.207], [1.612, 5.787, 9.974], [4.791, 5.529, 7.934], [4.219, 5.516, 11.031], [6.524, 8.635, 12.565], [1.972, 9.331, 7.95], [1.638, 6.504, 6.995], [9.15, 4.862, 10.955], [3.355, 4.825, 12.19], [8.492, 6.051, 11.799], [9.27, 1.555, 6.666], [6.573, 7.714, 5.924], [1.14, 6.898, 11.034], [0.367, 1.914, 6.389], [4.869, 4.063, 5.739], [3.651, 1.193, 10.866], [4.868, 2.918, 8.073], [9.285, 6.987, 6.385], [3.149, 9.836, 8.942], [3.119, 4.601, 14.753], [9.59, 3.572, 8.711], [6.321, 9.27, 5.452], [3.422, 1.232, 12.482], [9.541, 9.507, 8.293], [9.43, 7.367, 12.16], [3.066, 2.214, 6.151], [3.195, 5.913, 9.879], [0.346, 6.641, 5.993], [4.952, 4.085, 18.069], [0.002, 1.691, 16.624], [10.232, 0.462, 18.665], [3.089, 0.568, 20.756], [8.502, 0.888, 16.717], [8.338, 9.66, 20.277], [4.967, 9.695, 18.144], [6.587, 7.255, 22.29], [6.967, 1.65, 15.631], [4.037, 2.564, 13.093], [3.073, 5.229, 18.338], [8.28, 4.401, 18.16], [10.088, 5.816, 20.767], [3.084, 4.442, 22.24], [8.342, 3.151, 21.863], [0.914, 5.507, 16.313], [4.84, 8.403, 21.861], [6.963, 8.741, 17.629], [1.34, 6.932, 20.474], [4.837, 1.686, 20.47], [4.839, 6.934, 20.472], [3.086, 9.692, 22.224], [4.547, 7.806, 17.557], [10.077, 7.089, 16.717], [9.386, 8.148, 15.283], [6.77, 3.195, 17.724], [9.774, 8.495, 18.116], [8.053, 5.585, 13.26], [10.087, 7.254, 22.29], [3.089, 5.815, 20.767], [6.562, 0.41, 18.728], [1.204, 9.495, 18.115], [8.166, 5.812, 16.584], [5.508, 4.699, 13.56], [6.588, 5.818, 20.764], [8.379, 10.032, 18.192], [10.092, 2.001, 22.283], [5.065, 0.235, 16.388], [8.339, 8.406, 21.862], [5.195, 2.555, 15.462], [8.344, 4.41, 20.284], [1.343, 1.686, 20.465], [1.334, 9.658, 20.276], [0.861, -0.136, 16.368], [6.591, 9.698, 22.233], [10.045, 5.719, 18.606], [4.844, 9.659, 20.278], [10.093, 4.444, 22.241], [5.409, 9.136, 14.238], [3.089, 1.998, 22.29], [6.554, 5.665, 18.694], [9.822, 3.204, 17.963], [4.834, 4.408, 20.284], [4.838, 3.151, 21.865], [7.728, 3.32, 15.024], [6.589, 4.445, 22.235], [6.341, 6.985, 17.067], [6.96, 5.09, 14.746], [1.149, 4.431, 18.068], [1.548, 7.846, 17.04], [8.337, 6.935, 20.473], [10.09, 0.567, 20.757], [6.588, 2.004, 22.286], [1.339, 8.402, 21.861], [6.588, 0.569, 20.758], [3.091, 7.252, 22.293], [10.088, 9.696, 22.232], [8.34, 1.686, 20.47], [5.211, 5.317, 16.451], [1.526, 3.02, 16.806], [1.341, 3.15, 21.863], [1.339, 4.406, 20.282], [3.639, 8.392, 14.944], [10.307, 2.288, 14.846], [8.759, 9.143, 13.502], [3.07, 10.32, 18.527], [1.018, 4.034, 14.641], [3.166, 6.563, 16.17], [2.842, 1.222, 15.383], [3.996, 2.402, 17.685], [2.055, 9.865, 14.51], [6.283, 7.415, 15.084]]}, "notes_on_the_results": {"known_limit": "Where our DFT code holds a lanthanide's 4f shell in the core, it uses pslibrary's PAW files with an added f projector. That projector was set by agreement with VASP, so a repeat in VASP isn't wholly independent. "}, "run_times": ["melt and quench of 2 cells with the learned potential PET-MAD, 64 runs (154 atoms): 1,901 to 5,498 s each on 4 vCPUs (AMD EPYC, Intel Xeon).", "r²SCAN relaxation in our DFT code, 128 runs (154 atoms): 103 to 530 s each on 16 vCPUs (AMD EPYC, Intel Xeon).", "HSE06 single point in our DFT code, 4 runs (154 atoms): 610 to 1,066 s each on 16 vCPUs (AMD EPYC, Intel Xeon)."]}